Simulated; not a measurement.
{"formula": "ZnTcF6", "space_group": "R-3", "property": "electric field gradients and quadrupole couplings", "method": {"name": "r²SCAN", "program": "dft", "known_error": "In our tests on 74 crystals, none a known magnet or with a U, 83 quadrupole couplings lay typically 10% from the measured ones, but small ones can be far off, and in four salts with nearly degenerate d orbitals Fe's Mössbauer splittings were mostly 1.6 to 3 times too large."}, "notes": ["The gradients are for atoms at rest. Vzz is the tensor's principal value of largest size. A coupling is the size of eQVzz/h, for the isotope's tabulated quadrupole moment Q (Stone, IAEA, INDC(NDS)-0833, 2021).", "The gradients are those of the magnetic state, whose order, uneven filling of the orbitals or slight distortion can give a site a gradient or an asymmetry that the structure's symmetry forbids. Where it makes a site's atoms differ, the largest is given. An NQR line leaves out the hyperfine field of that order, which would split it.", "The remaining notes are on the crystal's structure and ground state.", "r²SCAN can choose the wrong magnetic order, or give one to a crystal that really has none."], "caution": "The crystal's structure or ground state is in some doubt; see the notes after the results.", "structure": {"cell": {"a": 5.076, "c": 13.815}, "sites": [["Zn", "3a", 0, 0, 0], ["Tc", "3b", 0, 0, 0.5], ["F", "18f", 0.0073, 0.372, 0.2484]], "relaxed_in": "r²SCAN", "starting_structure": "a calculated one from the Alexandria database"}, "values": {"sites": {"Zn": {"Vzz_1e21_V_per_m2": -0.58, "asymmetry": 0.0, "Vzz_axis": "along c", "isotope": "67Zn", "quadrupole_coupling_size_MHz": 1.7, "highest_NQR_line_MHz": 0.51}, "Tc": {"Vzz_1e21_V_per_m2": -0.7, "asymmetry": 0.0, "isotope": "99Tc", "quadrupole_coupling_size_MHz": 2.19, "highest_NQR_line_MHz": 0.365}, "F": {"Vzz_1e21_V_per_m2": 13.3, "asymmetry": 0.23}}}, "ground_state": {"method": "r²SCAN", "program": "dft", "energy_above_hull_meV_per_atom": 0, "magnetic_order": "ferromagnetic", "kind_of_order_is_decided_in_this_method": false}, "notes_on_the_results": {"notes": ["The remaining notes are on the crystal's structure and ground state.", "The magnetic order is undecided, since the lowest states are too close to rank with confidence.", "The gap depends on the order: in r²SCAN and on the same k-points, another state, with opposed spins and no net moment, has a gap that is 0.12 eV wider.", "Without a U, the gap in r²SCAN of a compound with moments on an open d shell can be several times too narrow."]}, "run_times": {"this_property": ["r²SCAN single point with electric field gradients (8 atoms, 8×8×8 k-mesh, spin-polarised): 27 s on 4 vCPUs (Intel Xeon)."]}}